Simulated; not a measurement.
{"formula": "IrSb", "space_group": "P6_3/mmc", "property": "electron–phonon coupling and superconductivity", "method": {"name": "Harmonic phonons and their coupling to the electrons by linear response in r²SCAN, without spin–orbit coupling, and then the isotropic Eliashberg equations, with an assumed μ* of 0.13, the conventional value (arXiv:cond-mat/9604124), which we take at the phonons' root mean square energy", "program": "dft", "known_error": "In our tests on 39 superconductors it gave 0.3 to 5.5 times the measured transition temperature, and typically 1.3 times, on 20 its λ was typically 1.5 times the value inferred from experiment, and a few metals that hardly superconduct, or don't, got transitions of up to 12 K."}, "notes": ["The mesh of phonons stands for a supercell 11 Å wide. The electrons' smearing of 0.4 eV, with which the phonons were calculated, can hide a weak charge-density wave. For the sums over the Fermi surface, the phonons and their coupling were interpolated onto a much denser mesh.", "Spin–orbit coupling is left out, which may matter with Ir.", "Our own script gets the gap at 0 K, which is Δ and not 2Δ, from the isotropic transition by Mitrović's fit, the coherence length from that gap, and the penetration depth from λ and the plasma energy, as means over directions for a crystal without defects."], "structure": {"cell": {"a": 4.029, "c": 5.561}, "sites": [["Ir", "2a", 0, 0, 0], ["Sb", "2c", "1/3", "2/3", 0.25]], "relaxed_in": "r²SCAN", "starting_structure": "a calculated one from the Materials Project"}, "values": {"electron_phonon_coupling_lambda": 0.89, "lambda_by_the_element_that_moves": {"Ir": 0.62, "Sb": 0.27}, "three_lowest_branches_share_of_lambda_percent": 66, "most_strongly_coupled_share_of_the_zone_that_gives_half_of_lambda_percent": 39, "superconducting_temperature_K": 4.2, "superconducting_temperature_at_other_mu_star_K": {"0.10": 5.2, "0.16": 3.3}, "superconducting_temperature_anisotropic_K": 4.6, "superconducting_temperature_by_mcmillans_formula_K": 4.4, "superconducting_temperature_by_allen_and_dynes_formula_K": 4.6, "superconducting_gap_meV": 0.67, "gap_spread_percent": 49, "london_penetration_depth_nm": 40, "coherence_length_nm": 140, "sommerfeld_coefficient_with_phonon_enhancement_mJ_per_K2_per_mol_of_formula_units": 3.9, "states_of_both_spins_at_fermi_level_per_eV_per_atom": 0.44, "plasma_energy_eV": 6.7, "root_mean_square_fermi_speed_1e6_m_per_s": 0.87, "coupling_weighted_logarithmic_mean_phonon_energy_meV": 8.0, "coupling_weighted_root_mean_square_phonon_energy_meV": 11, "lambda_times_mean_square_phonon_energy_meV2": 100, "phonon_energy_below_which_half_of_lambda_lies_meV": 6.9, "highest_phonon_energy_meV": 25}, "ground_state": {"method": "r²SCAN", "program": "dft", "energy_above_hull_meV_per_atom": 95, "magnetic_order": "none"}, "notes_on_the_results": {"notes": ["The anisotropic transition temperature is from equations that let the gap vary over the Fermi surface, and follow the density of states away from the Fermi level. At a quarter of that temperature, the middle 90% of the states at the Fermi level have gaps of 0.60 to 0.95 meV, a spread of 49% of their mean.", "With an eighth of the points on the mesh for the Fermi surface, λ comes out 4% higher, and the transition 0.4 K higher. The full mesh's density of states is within 3% of the converged one. The phonons' own mesh wasn't refined. At q = (0.5, 0, 0) and q = (0.5, 0, 0.5) in the reciprocal axes of the cell that is given, where a distortion would double the primitive cell, the phonons are merely interpolated, so an instability there could be missed."]}, "run_times": {"this_property": ["r²SCAN single point (4 atoms, 144 k-points): 3 s on 4 vCPUs (AMD EPYC).", "r²SCAN relaxation, 2 runs (4 atoms, 2 steps): 7 s (3,468 k-points) and 11 s (567 k-points) on 4 vCPUs.", "r²SCAN DFPT electron–phonon coupling with its ground state, Boltzmann resistivity and Eliashberg equations (4 atoms, 486 k-points, 18-point q-mesh, 9,216-point fine k- and q-mesh): 9.3 min on 16 vCPUs (AMD EPYC).", "Together these used 2.5 vCPU-hours."]}}